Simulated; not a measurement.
{"formula": "CoNi7Si8", "space_group": "P-1", "property": "core-level shift in X-ray photoemission", "of": {"line": "Si 2p", "reference": "silicon, in space group 227"}, "method": {"name": "r²SCAN without spin–orbit coupling, with a core electron lifted to the Fermi level on one atom in a supercell of 64 atoms, and the valence electrons relaxed (ΔSCF). Our own script subtracts the reference crystal's result", "program": "VASP 6.6.1, with our DFT code and pydefect 0.10.1 for a charged supercell's images", "known_error": "In our tests on 43 lines of metals it missed the measured shifts by 0.3 eV on average, and Pd's and Pt's in intermetallics were about 0.6 too high."}, "notes": ["The reference is counted from its valence band's top, so the shift is higher than it would be from its Fermi level, by up to its gap. The reference's hole is corrected for its periodic images, and that is subtracted with it.", "The sites of Si are numbered as the structure lists them, and a value without a site is the mean over its atoms.", "A positive shift is a higher binding energy than the reference's. The initial-state part is from the level's depth in the ground state, and the screening part is positive where the hole is screened less well than in the reference. Satellites, vibrations and surfaces are left out.", "The level's depth is from the crystal's own cell, and the screening part from two runs of the supercell with the same settings, with the hole and without. There the hole's atom is a species of its own, and the others may have softer PAW files.", "The reference was calculated at its measured structure.", "The remaining notes are on the crystal's structure and ground state.", "r²SCAN puts the magnetic metals Cr, Fe and Co too low in energy beside many of their compounds, so one that has been made can seem unstable, most of all where that element is among its competing phases."], "structure": {"cell": {"a": 7.584, "b": 7.594, "c": 8.358, "alpha": 114.41, "beta": 114.36, "gamma": 95.2}, "sites": [["Co", "2i", 0.0947, 0.2865, 0.374], ["Ni", "2i", 0.0367, 0.3459, 0.8735], ["Ni", "2i", 0.1533, 0.9639, 0.1242], ["Ni", "2i", 0.2126, 0.9029, 0.6225], ["Ni", "2i", 0.2856, 0.5969, 0.3752], ["Ni", "2i", 0.3476, 0.5366, 0.8774], ["Ni", "2i", 0.4047, 0.2145, 0.6269], ["Ni", "2i", 0.4658, 0.1552, 0.1263], ["Si", "2i", 0.0152, 0.4361, 0.6228], ["Si", "2i", 0.0686, 0.9912, 0.3747], ["Si", "2i", 0.1823, 0.265, 0.1284], ["Si", "2i", 0.2335, 0.8173, 0.873], ["Si", "2i", 0.262, 0.6828, 0.1252], ["Si", "2i", 0.3176, 0.2359, 0.8755], ["Si", "2i", 0.4259, 0.51, 0.6218], ["Si", "2i", 0.4865, 0.0684, 0.3751]], "relaxed_in": "r²SCAN", "starting_structure": "an ordered model of a disordered alloy, made by putting other elements into a structure from the Materials Project or the Crystallography Open Database and relaxing it with the learned potential PET-OMat"}, "values": {"binding_energy_from_the_fermi_level_eV": 99.25, "binding_energy_shift_eV": 0.46, "initial_state_part_eV": 0.77, "screening_part_eV": -0.32, "binding_energy_from_the_fermi_level_by_site_eV": {"Si1": 99.19, "Si2": 99.2, "Si3": 99.26, "Si4": 99.22, "Si5": 99.27, "Si6": 99.28, "Si7": 99.25, "Si8": 99.3}, "binding_energy_shift_by_site_eV": {"Si1": 0.4, "Si2": 0.41, "Si3": 0.47, "Si4": 0.43, "Si5": 0.48, "Si6": 0.49, "Si7": 0.46, "Si8": 0.51}, "initial_state_part_by_site_eV": {"Si1": 0.67, "Si2": 0.72, "Si3": 0.8, "Si4": 0.72, "Si5": 0.81, "Si6": 0.83, "Si7": 0.79, "Si8": 0.85}, "screening_part_by_site_eV": {"Si1": -0.27, "Si2": -0.31, "Si3": -0.33, "Si4": -0.29, "Si5": -0.33, "Si6": -0.34, "Si7": -0.33, "Si8": -0.34}, "counted_from": "the Fermi level", "reference_counted_from": "the valence band's top"}, "ground_state": {"method": "r²SCAN", "program": "our DFT code", "energy_above_hull_meV_per_atom": 2, "magnetic_order": "none"}, "run_times": {"this_property": ["Our DFT code, r²SCAN DFPT permittivity and Born charges with their ground state (2 atoms, 9×9×9 k-mesh, further k-points of its own for the field's response): 3 s on 4 vCPUs (AMD EPYC).", "pydefect, image-charge correction: 2 s on 4 vCPUs (AMD EPYC).", "Its runs, timed or not, include those on its reference."]}}